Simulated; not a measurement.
{"formula": "CaInGa", "space_group": "P6_3mc", "property": "relaxed structure and formation energy", "method": {"name": "r²SCAN", "program": "dft", "known_error": "On alloys and other crystals with few anions or none in our tests, it missed measured formation enthalpies by 0.05 eV per atom and volumes by 1.5% on average. Its competing phases and elements may have used any of our builds. Put on one zero, their energies agreed within 0.13 meV per atom in nine of ten, but about one magnetic run in fifty ended in another state."}, "notes": ["A learned potential took the relaxation's first steps, and DFT finished it. No distortion of lower symmetry was looked for, except any that an order of spins or orbitals brings, so the crystal may be unstable against one.", "The hull is built from a list of measured and predicted phases of these elements, in the same method. Most of those were relaxed by a learned potential and then loosely by DFT, which in a few left the potential's cell as it was.", "The states at the Fermi level are averaged over about 0.1 eV.", "The formation energy is relative to fcc Ca, tetragonal In and α-Ga.", "Our list of phases has no other structure of this formula, so none was compared."], "values": {"formation_energy_eV_per_atom": -0.579, "energy_above_hull_meV_per_atom": 18, "cohesive_energy_eV_per_atom": 3.02, "band_gap_eV": 0.0, "states_at_fermi_level_per_eV_per_atom": 0.1, "unenhanced_sommerfeld_coefficient_mJ_per_K2_per_mol_of_atoms": 0.24, "density_g_per_cm3": 5.19, "volume_Å3_per_atom": 23.97, "magnetic_order": "none", "dimensions_of_bonding": 3, "is_polar": true, "nearest_neighbours_Å": {"In–Ga": 2.8, "Ca–Ga": 3.05}, "neighbours": {"Ca": "6 Ga (3 at 3.05 and 3 at 3.60 Å), 6 In (3 at 3.16 and 3 at 3.46 Å) and 2 Ca at 3.79 Å", "In": "4 Ga (3 at 2.80 and 1 at 3.05 Å) and 6 Ca (3 at 3.16 and 3 at 3.46 Å)", "Ga": "4 In (3 at 2.80 and 1 at 3.05 Å) and 6 Ca (3 at 3.05 and 3 at 3.60 Å)"}, "lowest_mixture_of_other_formulas": [{"formula": "CaGa2", "space_group": "P6_3/mmc", "share_of_atoms": 0.5, "formation_energy_eV_per_atom": -0.601, "structure_is_from": "the Materials Project"}, {"formula": "CaIn2", "space_group": "P6_3/mmc", "share_of_atoms": 0.5, "formation_energy_eV_per_atom": -0.594, "structure_is_from": "the Materials Project"}], "energy_above_that_mixture_meV_per_atom": 18}, "structure": {"cell": {"a": 4.68, "c": 7.582}, "sites": [["Ca", "2a", 0, 0, 0], ["In", "2b", "1/3", "2/3", 0.216], ["Ga", "2b", "1/3", "2/3", 0.8133]], "relaxed_in": "r²SCAN", "before_relaxation": {"source": "a calculated one from the Open Quantum Materials Database", "space_group": "P6_3mc", "cell": {"a": 4.739, "c": 7.577}, "sites": [["Ca", "2a", 0, 0, 0], ["In", "2b", "1/3", "2/3", 0.2165], ["Ga", "2b", "1/3", "2/3", 0.8108]]}}, "notes_on_the_results": {"notes": ["No moments survive from a start with parallel spins.", "Its electrons could fill whole bands, but these overlap the next by at least 0.85 eV."]}, "run_times": {"relaxation_and_ground_state": ["The learned potential PET-MAD, first guess at the structure, which DFT may not use (6 atoms): 12 s on 4 vCPUs (AMD EPYC).", "r²SCAN single point, 4 runs (6 atoms): from 7 s (320 k-points, light settings) to 12 s (320 k-points, spin-polarised, light settings) on 4 vCPUs (AMD EPYC), summing to 40 s.", "r²SCAN relaxation (6 atoms, 320 k-points, 5 steps): 14 s on 4 vCPUs (AMD EPYC).", "r²SCAN single point with band energies (6 atoms, 486 k-points, bands at 138 k-points): 24 s on 4 vCPUs (AMD EPYC).", "Together these used 6.0 vCPU-minutes."]}}